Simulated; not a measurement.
{"formula": "C12H11CuIN3S2", "space_group": "P-1", "property": "orbital make-up of the electronic states", "method": {"name": "r²SCAN+rVV10, with Löwdin's projections of the states", "program": "our DFT code", "known_error": "In our tests on 61 crystals, our DFT code and VASP agreed within 0.05 eV on a centre and 1 point on a share nine times in ten, but another choice of orbitals often changes a share by 10 to 60% of itself, and typically moves a centre by 0.1 eV, or by 0.3 for an early metal's d and 0.7 for a metal's p."}, "notes": ["Our DFT code projects the states on free atoms' orbitals, made orthogonal by Löwdin's method, and our own script averages over energy, so counts and shares are approximate.", "A shell's centre is the mean energy of the middle 80% of its filled states, over all its element's atoms, and its marks are the means around their 10% and 90% points. Its count includes its share of the bonds, so a formally empty shell has one too.", "What a shell has below the lowest energy that is counted, as in the 2s bands of N, O and F, is left out, so its count can be short.", "Energies are from the valence-band top, and states are counted down to −12 eV. A shell may have gaps between its marks, so its centre is a mean and needn't be a level. Weight in a distant band can pull a mark far out, and the centre too.", "The shares of the highest filled and the lowest empty state are means over any states that are degenerate with them. Those within 0.3 eV can differ, since a flatter band nearby can outweigh that state.", "The rest of the states lies in shells that aren't named, such as most elements' outer s, or in no orbital, as between the atoms. Most metals' empty p shells aren't projected on, so their neighbours' counts and shares take in part of that weight.", "These states are calculated without spin–orbit coupling, which would split I 5p.", "The remaining notes are on the crystal's structure and ground state.", "r²SCAN binds monovalent Cu in halides too weakly against divalent Cu and the metal, by 0.3 to 0.5 eV for each Cu atom in our tests against measurement. So it makes the real CuCl, CuBr and CuI unstable, and halides with less Cu too stable.", "r²SCAN+rVV10 puts Cu's and Ag's filled d levels too high, so such a compound's gap is typically 0.6 to 1.1 eV too narrow, and can close."], "values": {"filled_shells": {"Cu 3d": {"electrons_per_atom": 9.8, "centre_eV": -1.08, "lower_mark_eV": -3.2, "upper_mark_eV": -0.2}, "C 2p": {"electrons_per_atom": 2.6, "centre_eV": -6.45, "lower_mark_eV": -9.4, "upper_mark_eV": -3.1}, "N 2p": {"electrons_per_atom": 3.3, "centre_eV": -5.32, "lower_mark_eV": -8.4, "upper_mark_eV": -3.3}, "H 1s": {"electrons_per_atom": 0.6, "centre_eV": -7.24, "lower_mark_eV": -9.5, "upper_mark_eV": -4.7}, "S 3p": {"electrons_per_atom": 3.7, "centre_eV": -4.7, "lower_mark_eV": -8.1, "upper_mark_eV": -2.2}, "I 5p": {"electrons_per_atom": 5.6, "centre_eV": -2.42, "lower_mark_eV": -3.7, "upper_mark_eV": -0.5}}, "shares_within_0.3_eV_of_the_valence_band_top_percent": {"Cu 3d": 70, "I 5p": 15, "N 2p": 7, "C 2p": 2, "H 1s": 1, "the rest": 4}, "shares_within_0.3_eV_of_the_conduction_band_bottom_percent": {"C 2p": 52, "N 2p": 19, "S 3p": 16, "Cu 3d": 2, "H 1s": 1, "the rest": 9}, "shares_of_the_highest_filled_state_percent": {"Cu 3d": 78, "N 2p": 11, "C 2p": 4, "H 1s": 1, "the rest": 6}, "shares_of_the_lowest_empty_state_percent": {"C 2p": 46, "S 3p": 22, "N 2p": 18, "Cu 3d": 2, "H 1s": 1, "the rest": 10}}, "structure": {"cell": {"a": 8.606, "b": 8.742, "c": 10.524, "alpha": 94.1, "beta": 97.37, "gamma": 106.29}, "sites": [["Cu", "2i", 0.0424, 0.4697, 0.1122], ["C", "2i", 0.0953, 0.8436, 0.7954], ["C", "2i", 0.1129, 0.6286, 0.6655], ["C", "2i", 0.1405, 0.9468, 0.7041], ["C", "2i", 0.157, 0.7221, 0.568], ["C", "2i", 0.1696, 0.8854, 0.587], ["C", "2i", 0.3232, 0.7287, 0.2587], ["C", "2i", 0.3542, 0.4767, 0.2617], ["C", "2i", 0.4342, 0.3007, 0.6214], ["C", "2i", 0.4404, 0.7624, 0.9801], ["C", "2i", 0.4725, 0.7978, 0.3366], ["C", "2i", 0.5031, 0.1801, 0.136], ["C", "2i", 0.4949, 0.4654, 0.6603], ["N", "2i", 0.0798, 0.686, 0.7777], ["N", "2i", 0.2629, 0.5709, 0.221], ["N", "2i", 0.4568, 0.1346, 0.2286], ["H", "2i", 0.0681, 0.8876, 0.8866], ["H", "2i", 0.1024, 0.5014, 0.6549], ["H", "2i", 0.1488, 0.0723, 0.7241], ["H", "2i", 0.1807, 0.6684, 0.4791], ["H", "2i", 0.2476, 0.8025, 0.2241], ["H", "2i", 0.3034, 0.3494, 0.2305], ["H", "2i", 0.3451, 0.647, 0.9569], ["H", "2i", 0.4282, 0.5486, 0.6309], ["H", "2i", 0.3887, 0.8479, 0.0272], ["H", "2i", 0.457, 0.2523, 0.9541], ["H", "2i", 0.4873, 0.0737, 0.6378], ["S", "2i", 0.2225, -0.0001, 0.4591], ["S", "2i", 0.2392, 0.2287, 0.5253], ["I", "2i", 0.1047, 0.3075, 0.9143]], "relaxed_in": "r²SCAN+rVV10", "starting_structure": "a measured one from the Crystallography Open Database"}, "ground_state": {"method": "r²SCAN+rVV10", "program": "our DFT code", "energy_above_hull_meV_per_atom": 252, "magnetic_order": "none"}, "notes_on_the_results": {"notes": ["The remaining notes are on the crystal's structure and ground state.", "Its volume ends 5% smaller than in the measured structure from which it began. The calculation leaves out thermal and zero-point expansion."]}, "run_times": {"this_property": ["Our DFT code, r²SCAN+rVV10 single point with density of states (60 atoms, 3×3×3 k-mesh, 294-point k-mesh for the density of states): 3.0 min on 16 vCPUs (AMD EPYC)."]}}